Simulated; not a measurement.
{"formula": "Ca2LaAu2", "space_group": "P2_1/m", "property": "plasma frequency and Fermi velocity", "method": {"name": "r²SCAN", "program": "The DFT code and BoltzTraP2 26.3.1", "known_error": "In our tests on 28 metals, its plasma frequencies missed the measured ones by 13% in the median and were mostly too high, most of all in the magnets Fe and FeSn, at 1.7 and 2.6 times the measured."}, "notes": ["BoltzTraP2 interpolated the bands from 1433 irreducible k-points. The sums over the Fermi surface are at 300 K, without spin–orbit coupling. The plasma frequency is Drude's, unscreened. All electrons are taken to have one mean free path λ, which isn't calculated. Correlations that make electrons heavier are left out."], "values": {"plasma_frequency_eV": 2.76, "rms_fermi_velocity_1e5_m_per_s": 3.54, "resistivity_times_mean_free_path_1e-16_ohm_m2": 24.7, "lowest_plasma_frequency_eV": 2.25, "highest_plasma_frequency_eV": 3.37, "resistivity_times_mean_free_path_along_best_axis_1e-16_ohm_m2": 17.2, "resistivity_times_mean_free_path_along_worst_axis_1e-16_ohm_m2": 38.6}, "structure": {"cell": {"a": 5.762, "b": 4.8, "c": 10.953, "beta": 97.89}, "sites": [["Ca", "2e", 0.1118, 0.25, 0.3791], ["Ca", "2e", 0.2396, 0.25, 0.0343], ["La", "2e", 0.4012, 0.25, 0.7093], ["Au", "2e", 0.641, 0.25, 0.4748], ["Au", "2e", 0.7638, 0.25, 0.1403]], "relaxed_in": "r²SCAN", "starting_structure": "a calculated one from the Alexandria database"}, "ground_state": {"method": "r²SCAN", "program": "dft", "energy_above_hull_meV_per_atom": 65, "magnetic_order": "none"}, "notes_on_the_results": {"notes": ["The plasma frequency is 3.37 eV along b, 2.55 at 8° from c and 2.25 at 8° from the normal to the bc plane, with a root mean square of 2.76. On their own k-mesh, these sums have 0.70 states per eV and atom at the Fermi level.", "The resistivity times λ is 17.2 × 10⁻¹⁶ Ω m² along b, 26.9 at 8° from c and 38.6 at 8° from the normal to the bc plane, with a harmonic mean of 24.7."]}, "run_times": {"this_property": ["r²SCAN single point with band energies, 8 runs (10 atoms, 144 k-points): from 13 s (bands at 204 k-points) to 56 s (bands at 717 k-points) on 16 vCPUs (Intel Xeon), summing to 4.5 min.", "BoltzTraP2, band interpolation and Boltzmann transport, 4 runs (10 atoms, 6 bands): from 2 s (78 irreducible k-points) to 8 s (1,433 irreducible k-points) on 4 vCPUs (Intel Xeon), summing to 15 s.", "Together these used 72 vCPU-minutes."]}}